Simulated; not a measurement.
{"formula": "Rb3BaCe2S6", "space_group": "C2/m", "property": "Bader charges", "method": {"name": "r²SCAN+rVV10, with Bader's analysis of the density", "program": "our DFT code", "known_error": "In our tests on over 100 crystals, our DFT code's and VASP's mean charges of an element differed by 0.01 e in the median, and by about 0.3 e at most, in perchlorates, where our DFT code's match a calculation with all the electrons."}, "notes": ["A Bader charge is not an oxidation state: in a salt it's usually smaller, and in an alloy it also counts how the atoms share the space.", "Our own script averages the atoms' charges, and gives any maximum of the density on a bond between two like atoms of a non-metal or metalloid to those atoms.", "Electrons between the atoms, as in an electride, count as an atom's unless the density has a maximum there.", "The remaining notes are on the crystal's structure and ground state.", "r²SCAN leaves the 4f electron of trivalent Ce at the Fermi level, which can make an insulator a metal. A partly filled 4f shell has several states in r²SCAN, and a calculation can end in one that is up to 0.1 eV per atom above the lowest.", "r²SCAN+rVV10 can give a metal moments that are too large, or that the real one lacks, and can choose the wrong order."], "caution": "The crystal's structure or ground state is in some doubt; see the notes after the results.", "values": {"mean_charges_e": {"Rb": 0.8, "Ba": 1.46, "Ce": 1.96, "S": -1.3}, "mean_basin_volumes_Å3": {"Rb": 28.8, "Ba": 26.9, "Ce": 19.8, "S": 35.3}}, "structure": {"cell": {"a": 7.453, "b": 12.905, "c": 7.986, "beta": 108.26}, "sites": [["Rb", "2a", 0, 0, 0], ["Rb", "4g", 0, 0.3406, 0], ["Ba", "2d", 0, 0.5, 0.5], ["Ce", "4h", 0, 0.1675, 0.5], ["S", "4i", 0.2024, 0, 0.6986], ["S", "8j", 0.2496, 0.3175, 0.7009]], "relaxed_in": "r²SCAN+rVV10", "starting_structure": "a calculated one from the Alexandria database"}, "ground_state": {"method": "r²SCAN+rVV10", "program": "our DFT code", "energy_above_hull_meV_per_atom": 0, "magnetic_order": "antiferromagnetic", "kind_of_order_is_decided_in_this_method": false}, "notes_on_the_results": {"notes": ["The remaining notes are on the crystal's structure and ground state.", "The magnetic order is undecided, since the states that were compared may fill their orbitals differently.", "The ground state's Fermi level lies less than 0.1 eV above a gap of about 1.3 eV, with 2 electrons between them for every 24 atoms, and less than 0.1 eV below a gap of about 0.6 eV, with 2 holes between them for every 24 atoms."]}, "run_times": {"this_property": ["Our DFT code, r²SCAN+rVV10 single point with Bader charges (24 atoms, 147 k-points, spin-polarised): 1.8 min on 16 vCPUs (AMD EPYC)."]}}